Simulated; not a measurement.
{"material": "amorphous SiO₂/largely crystalline HfO₂ with an oxide layer of 75% Ce and 25% Nb", "family": "dipole layers between amorphous silica and largely crystalline hafnia", "design": {"dopant": "Nb", "codopant": "Ce", "share": 75}, "added_cations_1e14_per_cm2": {"Ce": 5.44, "Nb": 1.81}, "method": "Learned potentials made this structure. NEP89 quenched the two films, and PET-MAD relaxed them, and then, with every mass set to 25 u, melted the middle of the stack at 5000 K, held it at 3200 K for 4.5 ps, cooled it to 1400 K in 9 ps and then to 100 K, and relaxed it. r²SCAN at 500 eV (PAW, Γ point, dipole correction) then relaxed it for up to 12 steps, towards 0.12 eV/Å. Atoms tagged 0 stayed where the potentials put them, and those tagged 2 moved as one body. The undoped stacks' and crystalline oxides' values were calculated beforehand in the DFT code, with the same PAW files. A threshold shift is the vacuum step of a blank, which is the same stack with a layer of HfO₂, less this stack's.", "check_against_measurements": "This method missed its check: for six elements, differences between mean shifts were 0.32 V off, where 0.25 was allowed and predicting no change gives 0.44. That supports a large change's direction, and not its size. The other quantities are unchecked. No measured shift was compared for Ce. No measured shift was compared for Nb.", "limits": "There is no silicon channel, gate metal or fixed charge, and the layer was put at the interface by hand. The potentials have no explicit long-range electrostatics. PET-MAD's energies favour large dipoles more than r²SCAN's do, so it probably exaggerates differences between layers. The slab's free faces can set its gap. The melt's height is fixed by an assumed volume for each oxide, which the added thickness mostly repeats.", "note": "This is one small glass. Its step scatters from glass to glass by 0.6 to 1.2 V, depending on the layer, so only the mean of many is a prediction. A state's shares are as the DFT code divides it among the atoms, and another division would give other shares.", "zero_of_the_shifts": "The blank only adds HfO₂ to HfO₂, which should shift nothing, yet its vacuum step lies 0.26 ± 0.05 V from that of the stack with no layer, for an unknown cause. So the zero of these shifts is unsure by about that much, and those from the blank were mostly more negative than the measured ones.", "threshold_shift_of_all_cells_V": {"mean": -0.548, "standard_error": 0.058, "cells": 121, "mean_from_the_stack_with_no_layer": -0.285}, "r2SCAN": {"vacuum_step_hafnia_less_silica_eV": -0.819, "slab_gap_eV": 1.522, "highest_filled_state_shares": {"Si": 0.0, "O": 0.92, "Hf": 0.04, "Ce": 0.03, "Nb": 0.0}, "lowest_empty_state_shares": {"Si": 0.0, "O": 0.04, "Hf": 0.0, "Ce": 0.96, "Nb": 0.0}, "threshold_shift_V": -1.263, "largest_force_left_eV_per_angstrom": 0.362, "dopants": {"Ce": {"effective_coordination_number": 5.24, "oxygen_bond_angstrom": 2.223, "share_of_its_oxygens_on_Si": 0.34, "share_of_its_oxygens_on_Hf": 0.55}, "Nb": {"effective_coordination_number": 4.8, "oxygen_bond_angstrom": 1.916, "share_of_its_oxygens_on_Si": 0.11, "share_of_its_oxygens_on_Hf": 0.33}}, "Si_O_Si_bridges": 42, "oxygens_on_one_Si": 12, "O_O_bonds": 0}, "structure_from_the_learned_potentials": {"cell_angstrom": [10.5, 10.5, 29.0], "elements": "Si Si Si O O Si O Si O O O O O Si O Si O Si O O O Si O O Si O O O O O Si Si Si O Si Si O Si O O O O Si O Si O O O O O Si Si O O O Si Si O O O Si O O Si O O O O O O O O Hf O O O Hf O O O O O O O O O O O Hf Hf O O O O Hf O Hf Hf Hf Hf Hf O O O O Hf O Hf O Hf Hf O O O O Hf O O Hf O Hf Hf Hf O O Hf Hf O Hf Hf O O O O Hf O O O O O O O O O O O Ce O O Ce O Ce Nb O Ce O O O O O O O Ce Ce O O O Nb O", "tags": "1000001001111010101000100000111111001100000110100011111111101111011010001222122122122221111112211121212112121222112111222112211122122121112212211111111111111111111111111", "positions_angstrom": [[6.999, 6.369, 16.37], [4.351, 6.326, 8.621], [2.448, 8.462, 7.772], [2.838, 4.144, 5.932], [7.627, 9.33, 5.074], [5.653, 1.527, 7.522], [4.897, 0.97, 8.829], [7.677, 0.293, 5.769], [6.146, 0.677, 6.202], [6.046, 2.65, 12.453], [7.769, 3.15, 18.1], [3.841, 6.249, 10.186], [7.437, 3.599, 14.469], [7.079, 5.138, 5.875], [7.905, 1.32, 16.27], [1.261, 4.443, 6.182], [2.634, 4.022, 9.858], [0.442, 7.311, 6.123], [3.126, 0.08, 10.511], [1.574, 8.473, 6.389], [0.241, 3.421, 5.381], [9.214, 2.897, 5.697], [1.672, 5.588, 11.818], [8.537, 1.519, 5.038], [8.112, 7.9, 5.704], [5.745, 7.101, 8.463], [7.882, 7.853, 7.325], [10.353, 6.924, 7.574], [0.343, 2.953, 10.034], [10.096, 0.018, 11.584], [10.482, 7.766, 9.001], [9.04, 10.174, 10.408], [7.8, 6.248, 11.471], [0.132, 6.674, 10.149], [7.291, 6.694, 8.314], [4.309, 4.074, 6.611], [7.588, 9.942, 11.076], [6.805, 9.219, 12.301], [3.362, 9.729, 8.12], [4.557, 2.524, 6.923], [8.149, 4.062, 5.313], [8.451, 0.153, 7.187], [8.473, 1.536, 8.055], [9.399, 8.884, 9.466], [3.323, 0.601, 8.995], [7.405, 5.312, 7.466], [1.394, 8.532, 8.983], [3.285, 7.091, 7.686], [7.002, 2.208, 8.125], [9.685, 7.836, 5.27], [3.844, 0.069, 11.962], [0.331, 6.541, 11.738], [7.862, 6.405, 9.823], [6.997, 4.973, 12.054], [9.315, 5.898, 12.114], [3.009, 5.084, 11.002], [4.508, 2.991, 12.83], [8.957, 1.04, 9.509], [0.183, 6.877, 15.716], [4.376, 4.826, 8.045], [7.322, 3.55, 12.838], [5.225, 9.824, 18.277], [3.945, 4.309, 12.065], [1.505, 3.281, 8.98], [0.984, 4.418, 7.802], [2.264, 1.808, 8.576], [3.746, 1.65, 12.342], [9.368, 2.627, 7.295], [5.253, 9.765, 12.107], [7.318, 6.586, 5.14], [1.026, 5.926, 5.544], [5.529, 4.662, 5.685], [1.297, 10.038, 19.817], [3.789, 6.49, 22.139], [6.276, 1.244, 23.898], [3.789, 9.989, 22.141], [6.574, 3.03, 19.858], [6.318, 6.49, 21.942], [1.071, 6.486, 21.963], [7.712, 4.809, 19.99], [6.275, 4.741, 23.896], [3.477, 1.236, 23.959], [5.155, 1.206, 20.157], [8.716, 8.238, 23.962], [1.031, 4.736, 23.919], [6.276, 8.246, 23.892], [9.046, 2.983, 22.147], [10.469, 3.043, 18.358], [6.56, 9.992, 19.842], [3.836, 8.286, 18.723], [5.178, 8.279, 20.322], [0.757, 9.604, 15.035], [4.913, 6.51, 18.501], [6.318, 9.997, 21.938], [2.328, 6.487, 23.542], [10.414, 8.248, 20.267], [1.195, 6.554, 19.838], [9.209, 4.723, 18.565], [10.163, 1.235, 22.442], [6.6, 2.929, 16.347], [7.569, 9.988, 23.526], [2.462, 8.236, 20.171], [1.073, 9.988, 21.961], [1.455, 4.947, 14.913], [2.73, 2.813, 17.996], [2.328, 2.986, 23.542], [8.782, 8.731, 16.362], [10.16, 4.735, 22.444], [7.691, 8.143, 19.918], [7.569, 6.488, 23.529], [2.328, 9.987, 23.543], [9.045, 9.986, 22.145], [10.445, 4.746, 20.3], [2.739, 9.976, 18.234], [6.32, 2.986, 21.939], [1.352, 2.926, 19.801], [8.775, 3.027, 12.374], [7.673, 1.281, 19.948], [7.568, 2.984, 23.528], [3.476, 8.237, 23.958], [4.907, 4.74, 22.423], [3.959, 4.674, 18.446], [6.482, 6.474, 19.818], [1.073, 2.981, 21.96], [3.791, 2.988, 22.143], [9.118, 8.264, 18.418], [3.988, 1.17, 18.392], [4.541, 9.756, 15.191], [4.906, 8.241, 22.42], [4.908, 1.239, 22.422], [2.29, 6.972, 17.984], [1.032, 8.238, 23.919], [8.715, 4.734, 23.96], [10.246, 6.484, 18.413], [10.162, 8.237, 22.444], [8.074, 6.365, 15.11], [5.184, 4.716, 20.314], [10.493, 1.221, 20.273], [1.032, 1.239, 23.919], [8.718, 1.234, 23.961], [10.433, 9.884, 18.301], [9.046, 6.487, 22.15], [3.475, 4.739, 23.957], [5.273, 1.418, 16.615], [2.86, 7.803, 15.281], [6.125, 7.734, 16.295], [9.641, 4.82, 14.653], [2.764, 9.909, 12.984], [7.765, 6.452, 17.901], [2.439, 3.076, 15.522], [7.401, 9.52, 13.784], [0.154, 2.072, 11.984], [1.959, 6.457, 16.088], [2.504, 1.256, 19.974], [9.11, 1.217, 18.164], [0.758, 2.719, 13.851], [4.298, 3.19, 14.414], [5.245, 3.118, 18.331], [0.383, 7.727, 12.795], [9.426, 4.37, 16.506], [6.217, 4.951, 16.49], [2.546, 0.965, 15.689], [9.583, 8.487, 14.491], [6.458, 9.872, 16.083], [2.42, 4.797, 19.736], [7.777, 9.925, 18.212], [3.26, 4.988, 16.582], [2.672, 9.784, 14.85], [7.102, 7.604, 12.045]]}, "structure_after_r2SCAN": {"cell_angstrom": [10.5, 10.5, 29.0], "elements": "Si Si Si O O Si O Si O O O O O Si O Si O Si O O O Si O O Si O O O O O Si Si Si O Si Si O Si O O O O Si O Si O O O O O Si Si O O O Si Si O O O Si O O Si O O O O O O O O Hf O O O Hf O O O O O O O O O O O Hf Hf O O O O Hf O Hf Hf Hf Hf Hf O O O O Hf O Hf O Hf Hf O O O O Hf O O Hf O Hf Hf Hf O O Hf Hf O Hf Hf O O O O Hf O O O O O O O O O O O Ce O O Ce O Ce Nb O Ce O O O O O O O Ce Ce O O O Nb O", "tags": "1000001001111010101000100000111111001100000110100011111111101111011010001222122122122221111112211121212112121222112111222112211122122121112212211111111111111111111111111", "positions_angstrom": [[6.765, 6.539, 15.914], [4.351, 6.326, 8.621], [2.448, 8.462, 7.772], [2.838, 4.144, 5.932], [7.627, 9.33, 5.074], [5.653, 1.527, 7.522], [4.876, 0.978, 8.82], [7.677, 0.293, 5.769], [6.146, 0.677, 6.202], [6.148, 2.641, 12.067], [7.48, 3.266, 17.686], [3.825, 6.227, 10.176], [7.42, 3.656, 14.119], [7.079, 5.138, 5.875], [7.657, 1.449, 15.792], [1.261, 4.443, 6.182], [2.619, 3.96, 9.866], [0.442, 7.311, 6.123], [2.902, 0.296, 10.41], [1.574, 8.473, 6.389], [0.241, 3.421, 5.381], [9.214, 2.897, 5.697], [1.685, 5.568, 11.803], [8.537, 1.519, 5.038], [8.112, 7.9, 5.704], [5.745, 7.101, 8.463], [7.882, 7.853, 7.325], [10.353, 6.924, 7.574], [0.379, 2.806, 9.942], [9.676, -0.172, 11.71], [10.495, 7.75, 8.985], [8.841, 10.092, 10.333], [7.792, 6.342, 11.367], [0.218, 6.604, 10.066], [7.291, 6.694, 8.314], [4.309, 4.074, 6.611], [7.283, 9.855, 10.696], [6.546, 9.217, 12.009], [3.362, 9.729, 8.12], [4.557, 2.524, 6.923], [8.149, 4.062, 5.313], [8.451, 0.153, 7.187], [8.473, 1.536, 8.055], [9.39, 8.837, 9.456], [3.283, 0.659, 8.888], [7.405, 5.312, 7.466], [1.389, 8.55, 8.976], [3.285, 7.091, 7.686], [7.002, 2.208, 8.125], [9.685, 7.836, 5.27], [3.668, 0.113, 11.832], [0.423, 6.624, 11.654], [7.964, 6.468, 9.754], [7.101, 4.968, 11.804], [9.306, 6.19, 12.072], [3.008, 5.047, 10.978], [4.676, 2.966, 12.668], [8.979, 1.003, 9.505], [0.027, 7.041, 15.284], [4.376, 4.826, 8.045], [7.423, 3.52, 12.507], [4.888, 9.883, 17.809], [3.968, 4.288, 12.04], [1.514, 3.262, 8.916], [0.984, 4.418, 7.802], [2.272, 1.858, 8.371], [3.85, 1.645, 12.288], [9.368, 2.627, 7.295], [4.972, 9.648, 11.799], [7.318, 6.586, 5.14], [1.026, 5.926, 5.544], [5.529, 4.662, 5.685], [0.979, 10.129, 19.362], [3.463, 6.612, 21.673], [5.951, 1.366, 23.432], [3.464, 10.112, 21.675], [6.216, 3.136, 19.364], [5.993, 6.612, 21.476], [0.746, 6.608, 21.496], [7.362, 4.941, 19.55], [5.95, 4.864, 23.43], [3.151, 1.358, 23.493], [4.823, 1.345, 19.624], [8.39, 8.36, 23.496], [0.705, 4.859, 23.453], [5.95, 8.369, 23.426], [8.72, 3.105, 21.681], [10.164, 3.174, 17.941], [6.224, 10.13, 19.366], [3.545, 8.358, 18.285], [4.852, 8.396, 19.865], [0.505, 9.964, 14.632], [4.654, 6.631, 18.021], [5.992, 10.119, 21.472], [2.002, 6.609, 23.076], [10.087, 8.369, 19.808], [0.865, 6.641, 19.414], [8.878, 4.851, 18.16], [9.838, 1.357, 21.976], [6.312, 3.077, 15.867], [7.243, 10.11, 23.06], [2.137, 8.312, 19.703], [0.747, 10.11, 21.495], [1.154, 4.937, 14.683], [2.442, 3.028, 17.526], [2.002, 3.108, 23.076], [8.584, 8.882, 15.909], [9.835, 4.857, 21.978], [7.372, 8.283, 19.477], [7.243, 6.61, 23.063], [2.002, 10.109, 23.076], [8.72, 10.108, 21.679], [10.108, 4.878, 19.86], [2.401, 9.991, 17.761], [5.995, 3.108, 21.473], [1.041, 3.038, 19.363], [8.916, 3.041, 12.158], [7.348, 1.397, 19.484], [7.243, 3.106, 23.062], [3.15, 8.359, 23.492], [4.582, 4.862, 21.957], [3.633, 4.827, 18.05], [6.187, 6.611, 19.369], [0.747, 3.104, 21.494], [3.466, 3.111, 21.677], [8.823, 8.392, 17.989], [3.625, 1.217, 17.819], [4.336, 10.009, 14.61], [4.58, 8.363, 21.954], [4.583, 1.362, 21.956], [2.037, 6.893, 17.587], [0.706, 8.361, 23.453], [8.389, 4.856, 23.494], [9.951, 6.614, 17.964], [9.836, 8.36, 21.978], [7.882, 6.563, 14.686], [4.834, 4.835, 19.843], [10.18, 1.334, 19.815], [0.707, 1.361, 23.453], [8.393, 1.356, 23.495], [10.13, 10.008, 17.858], [8.72, 6.609, 21.684], [3.149, 4.861, 23.491], [5.11, 1.454, 16.311], [2.675, 8.023, 15.114], [5.883, 7.892, 15.812], [9.393, 5.029, 14.326], [2.448, 10.1, 12.763], [7.48, 6.62, 17.461], [2.434, 3.195, 15.157], [7.176, 9.664, 13.424], [0.186, 1.798, 11.819], [1.755, 6.544, 15.703], [2.174, 1.356, 19.42], [8.81, 1.362, 17.739], [1.092, 2.537, 13.487], [4.648, 3.154, 14.27], [4.949, 3.337, 17.791], [0.582, 7.859, 12.609], [9.11, 4.554, 16.158], [6.049, 5.102, 15.96], [2.488, 1.09, 15.679], [9.44, 8.736, 14.052], [6.279, 10.033, 15.665], [2.092, 4.894, 19.363], [7.47, 10.042, 17.756], [3.169, 5.125, 16.058], [2.488, 9.96, 14.665], [6.918, 7.601, 11.882]]}, "run_times": ["melt and quench of 2 cells with the learned potential PET-MAD, 64 runs (169 atoms): 2,095 to 5,695 s each on 4 vCPUs (AMD EPYC, Intel Xeon).", "r²SCAN relaxation, 127 runs (169 atoms): 546 to 6,864 s each on 16 vCPUs (AMD EPYC, Intel Xeon).", "HSE06 single point, 4 runs (169 atoms): 672 to 1,962 s each on 16 vCPUs (AMD EPYC, Intel Xeon).", "r²SCAN relaxation, with no result as it passed its time limit: 21,604 s on 16 vCPUs (Intel Xeon)."]}